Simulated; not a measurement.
{"formula": "TiCoNiGe", "space_group": "I-4m2", "property": "Bader charges", "method": {"name": "r²SCAN, with Bader's analysis of the density", "program": "our DFT code", "known_error": "In our tests on over 100 crystals, our DFT code's and VASP's mean charges of an element differed by 0.01 e in the median, and by about 0.3 e at most, in perchlorates, where our DFT code's match a calculation with all the electrons."}, "notes": ["A Bader charge is not an oxidation state: in a salt it's usually smaller, and in an alloy it also counts how the atoms share the space.", "Our own script averages the atoms' charges, and gives any maximum of the density on a bond between two like atoms of a non-metal or metalloid to those atoms.", "Electrons between the atoms, as in an electride, count as an atom's unless the density has a maximum there.", "The remaining notes are on the crystal's structure and ground state.", "r²SCAN puts the magnetic metals Cr, Fe and Co too low in energy beside many of their compounds, so one that has been made can seem unstable, most of all where that element is among its competing phases.", "r²SCAN can give a metal moments that are too large, or that the real one lacks, and can choose the wrong order."], "values": {"mean_charges_e": {"Ti": 1.36, "Co": -0.45, "Ni": -0.5, "Ge": -0.42}, "mean_basin_volumes_Å3": {"Ti": 9.2, "Co": 12.6, "Ni": 12.5, "Ge": 15.0}}, "structure": {"cell": {"a": 3.901, "c": 6.494}, "sites": [["Ti", "2a", 0, 0, 0], ["Co", "2c", 0, 0.5, 0.25], ["Ni", "2d", 0, 0.5, 0.75], ["Ge", "2b", 0, 0, 0.5]], "relaxed_in": "r²SCAN", "starting_structure": "a calculated one from the Alexandria database"}, "ground_state": {"method": "r²SCAN", "program": "our DFT code", "energy_above_hull_meV_per_atom": 109, "magnetic_order": "ferromagnetic"}, "run_times": {"this_property": ["Our DFT code, r²SCAN single point with Bader charges (4 atoms, 4,500 k-points, spin-polarised): 3.6 min on 4 vCPUs (Intel Xeon)."]}}